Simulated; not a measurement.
{"formula": "ZnGa3", "space_group": "Pm-3m", "property": "plasma frequency and Fermi velocity", "method": {"name": "r²SCAN", "program": "Our DFT code and BoltzTraP2 26.3.1", "known_error": "In our tests on 28 metals, its plasma frequencies missed the measured ones by 13% in the median and were mostly too high, most of all in the magnets Fe and FeSn, at 1.7 and 2.6 times the measured."}, "notes": ["BoltzTraP2 interpolated the bands from 140 irreducible k-points. The sums over the Fermi surface are at 300 K, without spin–orbit coupling. The plasma frequency is Drude's, unscreened. All electrons are taken to have one mean free path λ, which isn't calculated. Correlations that make electrons heavier are left out."], "caution": "The crystal's structure or ground state is in some doubt; see the notes after the results.", "structure": {"cell": {"a": 4.072}, "sites": [["Zn", "1a", 0, 0, 0], ["Ga", "3c", 0, 0.5, 0.5]], "relaxed_in": "r²SCAN", "starting_structure": "a calculated one from the Alexandria database"}, "values": {"plasma_frequency_eV": 11.68, "rms_fermi_velocity_1e5_m_per_s": 17.2, "resistivity_times_mean_free_path_1e-16_ohm_m2": 6.39}, "ground_state": {"method": "r²SCAN", "program": "our DFT code", "energy_above_hull_meV_per_atom": 129, "magnetic_order": "none"}, "notes_on_the_results": {"notes": ["On their own k-mesh, these sums have 0.30 states per eV and atom at the Fermi level.", "The remaining notes are on the crystal's structure and ground state.", "Only estimates put some other structures of this formula higher, so one may still be lower. They rest on stored DFT results in ABINIT's r²SCAN, shifted by a fit to the scale of our DFT code's r²SCAN. Only the shift depends on structures that a learned potential relaxed."]}, "run_times": {"this_property": ["Our DFT code, r²SCAN single point with band energies, 3 runs (4 atoms, 686 k-points): from 8 s (bands at 55 k-points) to 17 s (bands at 320 k-points) on 4 vCPUs (Intel Xeon), summing to 36 s.", "BoltzTraP2, band interpolation and Boltzmann transport, 2 runs (4 atoms, 5 bands): 11 s (55 irreducible k-points) and 11 s (140 irreducible k-points) on 4 vCPUs (Intel Xeon).", "Together these used 3.9 vCPU-minutes."]}}